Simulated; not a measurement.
{"film": "amorphous In–Zn oxide (In:Zn = 1:3)", "defect": "one added H", "method": "Plane-wave PAW DFT in VASP 6.6.1, with the potentials In_d, Ga_d_GW, Zn, O and H, at 450 eV, in a periodic amorphous cell of about 72 metal atoms, made self-consistent at the one k-point (¼, ¼, ¼). Each run begins with a rough one in PBEsol, which in a charged cell gives a BRMIX warning, as it starts from neutral atoms. Every run is a single point at a structure that r²SCAN relaxed in our DFT code, in a cell that a learned potential had quenched. A defect's structure is a minimum from a search about one site. It needn't be the lowest there, nor its charge the stable one. The cell has one defect for about 100 O, and a uniform background cancels any charge. Its O are matched to the perfect film's by the least movement, which also names any vacant site, and a distance from the defect is from the nearest of that site and its H. r²SCAN and LAK are meta-GGAs, and HSE06 is a screened hybrid. A quadrupole coupling, as NMR sees it, is C_Q = eQV_zz/h, where V_zz is the largest principal value in size of the electric field gradient at the nucleus, with the atoms at rest and no spin. η is that tensor's asymmetry, from 0 to 1, and near 1 the sign of C_Q means little. Q is 2.85783 for ²H, −25.58 for ¹⁷O, 772 for ¹¹⁵In, 107 for ⁷¹Ga and 122 for ⁶⁷Zn, in mb (Pyykkö, Mol. Phys. 116, 1328, 2018), the last good to 8%. The cores are frozen, so their polarisation is left out. The atoms described are any H, any hydroxyl's O, the nearest metal to any H on metal and, where electrons are trapped, the nearby metal or pair of metals whose spheres gain most s electrons in r²SCAN. Beside an H, those must also match the metals that hold the electrons in our DFT code. If that leaves no O or no metal, the most changed one is added, which is that within 4 Å whose 1s level the defect moves most, up or down. In, Ga and Zn count as bonded to O within 2.65, 2.35 and 2.5 Å, and to H within 2.45, 2.2 and 2.25, and H to O within 1.3.", "film's_making": "The film is modelled by 7 cubic, periodic and stoichiometric cells of 153 atoms, with no surface and no hydrogen of their own. A learned potential cooled each from a melt, at 30 K/ps from 1,900 to 700 K, at no pressure. Most compositions were cooled more slowly, but those like this one then tend to crystallise. 3 more of this film's cells were dropped for beginning to crystallise. r²SCAN relaxed the cells to zero pressure, though a cube keeps a shear stress of about 1 GPa, and aged them: it put a vacancy (neutral, and +2) or a proton at each O, or a hydride beside each metal atom, relaxed, undid that and relaxed again, and kept any form that was over 0.04 eV lower with no O–O or metal–metal bond. A wider search can still find lower ones. A sputtered or ALD film isn't made so, and its structure may differ.", "known_errors": "Against PySCF's r²SCAN with all electrons in 11 small molecules, the gradients at In, Ga and Zn were on average 10 to 12% too small with the usual potentials, and 2 to 4% with semicore ones, which free the next s and p shells. With either they were about 4% too small at O, and 3% too large at H. In four cells of amorphous InGaZnO₄, semicore potentials raised In's by 10%, Ga's by 9% and Zn's by 4%. No value here is corrected for that. In five defects' cells with the usual potentials, a cutoff of 600 eV or four k-points moved an element's in r²SCAN by under 1% on average. No larger cell was tried, and no second code has repeated a film.", "lab_check": "Against seven measured couplings of Zn, Ga and O in crystalline oxides and hydroxides, r²SCAN's median miss was 20%, which misses our bar of 15%, LAK's 20% and HSE06's 18%. r²SCAN's were 20 to 26% too small at three Ga, 43% at the one Zn, and up to 17% too large at three O. With semicore potentials, which we tried afterwards, its median miss was 18%. We found none at In or H, or in a film.", "series": "Quadrupole couplings: added H atoms in amorphous In–Zn oxide (In:Zn = 1:3)", "cell": {"name": "cell 2, site 141", "atoms_with_no_defect": "In18 Zn54 O81", "side_Å": 12.27, "film's_density_g/cm³": 6.03}, "charge": "+1", "hydrogen_is": "a hydroxyl", "atoms_within_4_Å_of_the_defect_or_described_below,_by_their_numbers_in_this_cell,_xyz_in_Å": "H 153: 0.00 0.00 0.00; O 86: -0.54 -0.84 0.23; O 136: 0.75 1.29 -0.27; Zn 18: -1.76 0.37 1.41; Zn 48: 1.13 -2.01 -0.38; Zn 44: 2.40 0.33 -0.47; Zn 34: -1.62 -1.31 -1.37; In 6: -0.76 1.88 -1.67; O 131: 2.22 -1.03 1.03; Zn 61: 0.60 2.11 1.51; Zn 46: 0.94 -0.66 2.48; O 141: -2.13 1.81 0.09; O 143: -0.33 0.83 2.68; O 140: 1.96 -0.97 -1.92; O 90: -1.88 0.17 -2.59; O 94: -0.50 -2.81 -1.84; O 76: -2.74 -1.03 2.33; Zn 70: 1.65 0.29 -3.45; O 125: 0.70 1.91 -3.29; O 97: 1.08 -3.73 0.50; O 138: 0.23 -2.37 3.20", "nuclei": [{"nucleus": "²H of atom 153", "is": "a hydroxyl's H", "neighbours_(and_how_many_O_each_metal_has)": "nearest O at 1.026 and 1.51 Å; its O has Zn at 1.98 Å (4 O), Zn at 2.09 Å (4 O), Zn at 2.13 Å (5 O)", "C_Q_MHz": {"r²SCAN": 0.137, "LAK": 0.13, "HSE06": 0.136}, "η": {"r²SCAN": 0.08, "LAK": 0.09, "HSE06": 0.07}}, {"nucleus": "¹⁷O of atom 86", "is": "a hydroxyl's O", "neighbours_(and_how_many_O_each_metal_has)": "Zn at 1.98 Å (4 O), Zn at 2.09 Å (4 O), Zn at 2.13 Å (5 O); H at 1.026 Å", "from_the_defect_Å": 1.03, "in_the_perfect_film": "Zn at 1.93 Å (4 O), Zn at 1.98 Å (4 O), Zn at 2.00 Å (5 O), Zn at 2.18 Å (5 O)", "moved_from_there_Å": 0.62, "in_the_perfect_film_in_r²SCAN": {"C_Q_MHz": -1.76, "η": 0.48}, "C_Q_MHz": {"r²SCAN": -3.11, "LAK": -3.51, "HSE06": -3.11}, "η": {"r²SCAN": 0.63, "LAK": 0.51, "HSE06": 0.65}}, {"nucleus": "⁶⁷Zn of atom 18", "is": "the most changed metal within 4 Å", "neighbours": "O at 1.94, 1.97, 1.99 and 2.09 Å; nearest metal Zn at 2.94 Å", "from_the_defect_Å": 2.28, "in_the_perfect_film": "O at 1.97, 1.98, 2.00 and 2.01 Å; nearest metal Zn at 2.87 Å", "moved_from_there_Å": 0.21, "in_the_perfect_film_in_r²SCAN": {"C_Q_MHz": 12.1, "η": 0.41}, "C_Q_MHz": {"r²SCAN": 19.7, "LAK": 20.2, "HSE06": 20.3}, "η": {"r²SCAN": 0.66, "LAK": 0.66, "HSE06": 0.67}}], "other_atoms_within_4_Å": {"columns": "the atom (and its neighbours), its distance from the defect in Å, C_Q in MHz in the perfect film in r²SCAN, the same here in r²SCAN, LAK and HSE06, and η here in r²SCAN", "rows": ["O 136 (InZn2) 1.51 4.88 3.51 3.26 3.66 0.54", "Zn 48 (5 O) 2.34 10.2 -18.6 -19.0 -19.3 0.95", "Zn 44 (4 O) 2.47 17.9 15.5 16.0 16.0 0.81", "Zn 34 (4 O) 2.49 -19.9 -13.8 -14.1 -14.3 0.35", "In 6 (6 O) 2.62 157 134 134 142 0.70", "O 131 (InZn3) 2.65 3.43 3.01 2.84 3.18 0.65", "Zn 61 (4 O) 2.66 8.1 -5.8 -5.9 -6.1 0.87", "Zn 46 (4 O) 2.73 -11.7 -10.9 -11.2 -11.2 0.91", "O 141 (InZn3) 2.80 1.53 -1.45 -1.45 1.49 0.92", "O 143 (InZn3) 2.82 -1.27 -1.28 -1.17 -1.39 0.88", "O 140 (Zn4) 2.91 5.19 5.45 5.15 5.62 0.13", "O 90 (In3Zn) 3.20 -1.53 -1.71 -1.57 -1.87 0.30", "O 94 (InZn3, was InZn4) 3.40 -1.90 -2.28 -2.14 -2.45 0.86", "O 76 (Zn4) 3.74 1.77 1.78 1.79 1.76 0.86", "Zn 70 (4 O) 3.83 18.1 17.7 18.2 18.2 0.76", "O 125 (In2Zn2) 3.87 2.54 2.55 2.46 2.59 0.68", "O 97 (Zn4) 3.92 3.53 4.02 3.91 4.11 0.31", "O 138 (Zn4) 3.99 3.01 3.14 2.95 3.28 0.36"]}, "run_times": ["r²SCAN ground state, with core levels and field gradients, in VASP, 2 runs (153 to 154 atoms): 330 to 449 s each on 16 vCPUs (Intel Xeon).", "LAK ground state, with core levels and field gradients, in VASP (154 atoms): 407 s on 16 vCPUs (AMD EPYC).", "HSE06 ground state, with core levels and field gradients, in VASP (154 atoms): 2,130 s on 16 vCPUs (Intel Xeon)."]}